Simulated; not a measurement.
{"formula": "BiInS3", "space_group": "P2_1/m", "property": "point defect", "of": {"defect": "Er on Bi's site"}, "method": {"name": "r²SCAN+rVV10 supercell at one k-point, searched from several starting structures in PBEsol, corrected for its size, and set against HSE06's band edges, with the 4f electrons of Er held in the core, as many as Er³⁺ has", "program": "VASP 6.6.1, with our DFT code for the band edges and the permittivity, and pydefect 0.10.1 for the correction", "known_error": "This sort of defect wasn't checked systematically, but donors' levels deeper than 0.1 eV were 0.4 eV from measured ones on average, and anion vacancies' 0.6 eV; any level at which the 4f shell of Er gains or loses an electron is missing, and so is any charge that needs one; formation energies were 0.5 eV off for Schottky and Frenkel pairs, nearly all in halides, and a like calculation of neutral oxygen vacancies was 0.8 eV off."}, "notes": ["Charges from +2 to −2 were calculated, in a supercell of 50 atoms whose images lie 10.2 Å apart. There, at one mean-value k-point, away from Γ, VASP relaxed 17 defect structures with PBEsol, and then, with r²SCAN+rVV10, the best at each charge that the defect held. A relaxation stops, often at its first step in the second functional, once it is predicted to gain under 4 meV more in the first or 8 meV in the second, and that gain is counted. One that runs out of steps may have up to 50 meV left. The size correction (after Kumagai and Oba) uses a static permittivity of 14 to 48 by axis.", "The remaining notes are on the crystal's structure and ground state.", "Without spin–orbit coupling, the gap in r²SCAN+rVV10 of a compound of Pb, Bi or Po can be far wider than the real one, as it is in PbTe and Bi₂Te₃.", "With spin–orbit coupling a gap in r²SCAN+rVV10 is usually too narrow, so it needn't be nearer the real one than the gap without."], "caution": "Some of these results are doubtful; see the notes after them.", "values": {"host_band_gap_eV": 1.97, "stable_charges": [2, 0], "further_charges_may_be_stable": true, "transition_levels": [{"charges": "+2/0", "above_valence_band_eV": 0.14, "below_conduction_band_eV": 1.83}], "formation_energy_with_fermi_level_at_valence_band_top_eV": {"+2": -0.11, "0": 0.17}, "formation_energy_with_fermi_level_in_mid_gap_eV": 0.17, "growth_for_these_energies": {"favours_the_defect": "most", "chemical_potentials_from_elements_at_0_K_eV": {"Er": -5.12, "Bi": -0.19}, "in_equilibrium_with": ["the phases into which the crystal would decompose, in its place", "solid Bi₂S₃ from the Materials Project", "solid Er₂S₃ from the Materials Project"]}}, "structure": {"cell": {"a": 6.535, "b": 3.887, "c": 9.791, "beta": 92.66}, "sites": [["Bi", "2e", 0.1092, 0.25, 0.3512], ["In", "2e", 0.7436, 0.25, 0.9946], ["S", "2e", 0.0713, 0.25, 0.851], ["S", "2e", 0.4269, 0.25, 0.1474], ["S", "2e", 0.748, 0.25, 0.4799]], "relaxed_in": "r²SCAN+rVV10", "starting_structure": "a calculated one from the Materials Project"}, "ground_state": {"method": "r²SCAN+rVV10", "program": "our DFT code", "energy_above_hull_meV_per_atom": 29, "magnetic_order": "none"}, "notes_on_the_results": {"notes": ["Aligned by the mean electrostatic potential, HSE06's valence-band top lies 0.27 eV below r²SCAN+rVV10's, and its conduction-band bottom 0.12 eV above r²SCAN+rVV10's, whose gap is 1.58 eV with the supercell's settings. These values leave out spin–orbit coupling, which narrows the ground state's gap by 0.50 eV. Unless it is said below, a deep level stays put while those edges move, so its depth changes by that edge's shift.", "The level (+2/0) takes more than one electron at once, and there the charge +1 lies at most 0.14 eV higher (which is what a free hole adds to the charge of 0), so the size of any negative U isn't known.", "At a charge of 0, it has 6 S at 2.67 to 2.80 Å, where Bi had 6 S at 2.69 to 2.98 Å. At a charge of +2, it has 6 S at 2.62 to 2.93 Å, where Bi had 6 S at 2.69 to 2.98 Å, and lies 0.5 Å off the site, and 2 S atoms have moved 0.9 to 1.0 Å off their sites, and two S have formed a bond of 2.08 Å.", "These energies put the crystal 23 meV per atom above its competing phases of other formulas, which is within the functional's error, so it is taken as level with them, which narrows the chemical potentials' range or fixes them.", "The 4f electrons of Er are held in the core, so any band edge, level or trapping that they would bring is left out. That near the valence-band top, and at so high a charge, (+2/0) may not lie in the gap at all, given the error of the correction for the cell's size.", "With the Fermi level less than 0.05 eV above the valence-band top its energy is below zero, so it would form until it had pushed the Fermi level back.", "The level (+2/0) lies inside r²SCAN's own valence band, and would leave the gap if it moved with that edge to HSE06's. An electron that might trap itself beside it wasn't sought. This Er has no valence electron left to give once the defect's charge is 0, so at +2 the further holes are on the host's atoms. Only the nearest neighbours are listed, so longer bonds may be left out.", "The remaining notes are on the crystal's structure and ground state.", "The crystal lies 29 meV per atom above another structure of this formula, one built by analogy with a form of InSbS₃, in space group Pnma."]}, "run_times": {"this_property": ["Our DFT code, r²SCAN single point, 2 runs (10 atoms): 7 s (36 k-points) and 39 s (150 k-points) on 4 vCPUs.", "Our DFT code, r²SCAN single point with band energies (10 atoms, 36 k-points, bands at 102 k-points): 7 s on 16 vCPUs (Intel Xeon).", "Our DFT code, r²SCAN single point with band energies, 4 runs (10 atoms): from 8 s (72 k-points, bands at 4 k-points) to 15 s (36 k-points, bands at 46 k-points) on 4 vCPUs (Intel Xeon), summing to 48 s.", "Our DFT code, HSE06 single point with band energies (10 atoms, 36 k-points, bands at 5 k-points): 73 s on 16 vCPUs (AMD EPYC).", "Our DFT code, r²SCAN DFPT Γ-point phonons, permittivity and Born charges with their ground state (10 atoms, 60 k-points, further k-points of its own for the field's response): 84 s on 4 vCPUs (AMD EPYC 9R45).", "pydefect, finite-size charge corrections, 17 runs: 2 to 7 s each on 4 vCPUs (AMD EPYC), summing to 41 s.", "Its runs, timed or not, include those on the perfect crystal, and any on an element, but not those behind its hull of competing phases."]}}